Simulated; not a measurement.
{"formula": "BaW4O12", "space_group": "Im-3m", "property": "orbital make-up of the electronic states", "method": {"name": "r²SCAN+U (U = 3 eV on W), with Löwdin's projections of the states", "program": "our DFT code", "known_error": "In our tests on eleven compounds of Cr to Ni, VASP's U, which acts on other orbitals than our DFT code's, gave the d states 1 to 9 points more of the valence edge, in one made the lowest empty state another band's, and moved the d states' centre up by up to 0.4 eV and the anion's p down by up to 0.6 in the five where those were compared, while another choice of orbitals often changes a share by 10 to 60% of itself."}, "notes": ["Our DFT code projects the states on free atoms' orbitals, made orthogonal by Löwdin's method, and our own script averages over energy, so counts and shares are approximate.", "A shell's centre is the mean energy of the middle 80% of its filled states, over all its element's atoms, and its marks are the means around their 10% and 90% points. Its count includes its share of the bonds, so a formally empty shell has one too.", "What a shell has below the lowest energy that is counted, as in the 2s bands of N, O and F, is left out, so its count can be short.", "Energies are from the Fermi level, and states are counted down to −12 eV, or −17 for Ba 5p. A shell may have gaps between its marks, so its centre is a mean and needn't be a level. Weight in a distant band can pull a mark far out, and the centre too.", "The U lowers the filled states of the shell that it acts on and raises the empty ones, so these figures depend on its size.", "Densities of states are of both spins, and are converged to about 5%, except beside narrow peaks and in dips. Those at the Fermi level are averaged over about 0.1 eV, so beside a steep edge they take in its tail.", "The rest of the states lies in shells that aren't named, such as most elements' outer s, or in no orbital, as between the atoms. Most metals' empty p shells aren't projected on, so their neighbours' counts and shares take in part of that weight.", "The empty d shell of Ba is projected on for the shares, and not for the counts.", "The d shell of Ba is wide enough to take in part of the neighbours' states, so its weight at the Fermi level can be too high.", "These states are calculated without spin–orbit coupling, which would split Ba 5p and W 5d.", "The remaining notes are on the crystal's structure and ground state.", "r²SCAN+U can choose the wrong magnetic order, or give one to a crystal that really has none."], "caution": "The crystal's structure or ground state is in some doubt; see the notes after the results.", "structure": {"cell": {"a": 7.732}, "sites": [["Ba", "2a", 0, 0, 0], ["W", "8c", 0.25, 0.25, 0.25], ["O", "24h", 0, 0.2486, 0.2486]], "relaxed_in": "r²SCAN+U (U = 3 eV on W)", "starting_structure": "a calculated one from the Alexandria database"}, "values": {"filled_shells": {"Ba 5p": {"electrons_per_atom": 5.8, "centre_eV": -12.16, "lower_mark_eV": -12.4, "upper_mark_eV": -8.2}, "W 5d": {"electrons_per_atom": 3.1, "centre_eV": -5.99, "lower_mark_eV": -8.6, "upper_mark_eV": -1.3}, "O 2p": {"electrons_per_atom": 4.9, "centre_eV": -4.98, "lower_mark_eV": -7.9, "upper_mark_eV": -3.0}}, "states_at_the_fermi_level_per_eV_per_atom": 0.17, "mean_states_per_eV_per_atom_in_ranges_from_the_fermi_level": {"−1.5 to 0 eV": 0.078, "−0.3 to 0 eV": 0.16, "0 to 0.3 eV": 0.18, "0 to 1.5 eV": 0.25}, "shares_at_the_fermi_level_percent": {"W 5d": 80, "O 2p": 18, "the rest": 2}, "states_at_the_fermi_level_per_eV_per_atom_of_its_element": {"Ba 5d": 0.014, "W 5d": 0.56, "O 2p": 0.042}}, "ground_state": {"method": "r²SCAN+U", "program": "our DFT code", "energy_above_hull_meV_per_atom": 66, "magnetic_order": "ferromagnetic", "kind_of_order_is_decided_in_this_method": false}, "notes_on_the_results": {"notes": ["Within 1.5 eV of the Fermi level the density of states, per eV and atom and averaged over about 0.1 eV, is highest (0.38) at the upper end of that range. Unaveraged, it is under 0.002, as in a gap or a very light band, from about −2.26 to −1.31 eV.", "The remaining notes are on the crystal's structure and ground state.", "The lowest calculated mixture of competing phases rests on the fitted energy of W, with which that metal's compounds are usually off by 0.1 eV for each of its atoms, and seldom by over 0.3. Alloys and other metal-rich compounds of W are left out in r²SCAN+U, and one of them might lower the mixture.", "The ground state's Fermi level lies about 1.4 eV above a gap of about 0.8 eV, with 2 electrons between them for every 17 atoms.", "The crystal comes out as a metal with its U, which suits insulators: a U favours moments, and an order of charges or orbitals that would open a gap can be missed.", "The moments vanish in a run with spin–orbit coupling, so the magnetic order that is given may exist only without it."]}, "run_times": {"this_property": ["Our DFT code, r²SCAN+U single point with density of states, 4 runs (17 atoms, 12×12×12 k-mesh for the density of states, spin-polarised): from 38 s (7×7×7 k-mesh) to 52 s (10×10×10 k-mesh) on 16 vCPUs (AMD EPYC), summing to 3.0 min.", "Of these, the runs added for the analysis of the shells (methods run: r²SCAN+U) used 25 vCPU-minutes.", "Of these, the runs added for the analysis of the Fermi level (methods run: r²SCAN+U) used 23 vCPU-minutes.", "A calculation may also rest on runs that weren't added for it."]}}